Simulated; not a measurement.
{"formula": "CuGaCl4", "space_group": "Pna2_1", "property": "relaxed structure and formation energy", "method": {"name": "r²SCAN", "program": "dft", "known_error": "On oxides and halides in our tests, it missed measured formation enthalpies by 0.07 eV per atom and volumes by 1% on average. Its competing phases and elements may have used any of our builds. Put on one zero, their energies agreed within 0.13 meV per atom in nine of ten, but about one magnetic run in fifty ended in another state."}, "notes": ["A learned potential took the relaxation's first steps, and DFT finished it. No distortion of lower symmetry was looked for, except any that an order of spins or orbitals brings, so the crystal may be unstable against one.", "The hull is built from a list of measured and predicted phases of these elements, in the same method. Most of those were relaxed by a learned potential and then loosely by DFT, which in a few left the potential's cell as it was.", "In our tests the cohesive energies of 22 transition metals missed by 0.4 eV per atom on average, and a compound carries its elements' errors in proportion.", "A label such as Cl1 counts that element's sites, in the structure's order.", "The formation energy is relative to fcc Cu, α-Ga and Cl₂ molecules.", "r²SCAN binds monovalent Cu in halides too weakly against divalent Cu and the metal, by 0.3 to 0.5 eV for each Cu atom in our tests against measurement. So it makes the real CuCl, CuBr and CuI unstable, and halides with less Cu too stable.", "r²SCAN puts Cu's and Ag's filled d levels too high, so such a compound's gap is typically 1 to 2 eV too narrow, and can close."], "values": {"formation_energy_eV_per_atom": -1.111, "energy_above_hull_meV_per_atom": 0, "cohesive_energy_eV_per_atom": 3.1, "band_gap_eV": 2.35, "gap_is_direct": true, "least_direct_gap_eV": 2.35, "density_g_per_cm3": 3.0, "volume_Å3_per_atom": 25.35, "magnetic_order": "none", "dimensions_of_bonding": 3, "is_polar": true, "nearest_neighbours_Å": {"Ga–Cl": 2.19, "Cu–Cl": 2.31}, "neighbours": {"Cu": "4 Cl (2 at 2.31 and 2 at 2.32 Å) [CuCl₄ tetrahedron]", "Ga": "4 Cl (1 at 2.19 and 3 at 2.20 Å) [GaCl₄ tetrahedron]", "Cl1": "1 Ga at 2.19 Å and 1 Cu at 2.32 Å (Ga–Cl–Cu 110°)", "Cl2": "1 Ga at 2.20 Å and 1 Cu at 2.31 Å (Ga–Cl–Cu 114°)", "Cl3": "1 Ga at 2.20 Å and 1 Cu at 2.31 Å (Ga–Cl–Cu 112°)", "Cl4": "1 Ga at 2.20 Å and 1 Cu at 2.32 Å (Ga–Cl–Cu 112°)"}, "shortest_distances_of_other_pairs_Å": {"Cu–Ga": 3.69}, "lowest_mixture_of_other_formulas": [{"formula": "GaCl3", "space_group": "C2/m", "share_of_atoms": 0.667, "formation_energy_eV_per_atom": -1.317, "structure_is_from": "the Materials Project"}, {"formula": "Cu3Cl4", "space_group": "I-42m", "share_of_atoms": 0.292, "formation_energy_eV_per_atom": -0.693, "structure_is_from": "OQMD"}, {"formula": "Cu", "share_of_atoms": 0.042}], "energy_above_that_mixture_meV_per_atom": -31}, "measured": ["Measured on GaCuCl4 (P-42c): volume 24.90 Å³/atom (288 K, diffraction)."], "structure": {"cell": {"a": 12.838, "b": 7.704, "c": 6.152}, "sites": [["Cu", "4a", 0.1633, 0.0077, 0], ["Ga", "4a", 0.0872, 0.7578, 0.4958], ["Cl", "4a", 0.0744, 0.2516, 0.8801], ["Cl", "4a", 0.0924, 0.7578, 0.8529], ["Cl", "4a", 0.1644, 0.9933, 0.3745], ["Cl", "4a", 0.1665, 0.5248, 0.3737]], "relaxed_in": "r²SCAN", "before_relaxation": {"source": "a calculated one from the Materials Cloud three-dimensional crystals database, as copied in the data set Massive Atomic Diversity", "space_group": "Pna2_1", "cell": {"a": 12.725, "b": 7.717, "c": 6.099}, "sites": [["Cu", "4a", 0.1638, 0.0091, 0], ["Ga", "4a", 0.0879, 0.7619, 0.4969], ["Cl", "4a", 0.0756, 0.2499, 0.8815], ["Cl", "4a", 0.0937, 0.7616, 0.8578], ["Cl", "4a", 0.1656, 0.997, 0.3733], ["Cl", "4a", 0.1672, 0.5278, 0.3739]]}}, "notes_on_the_results": {"notes": ["Through its 4 Cl, Cu shares corners with 4 Ga. Through its 4 Cl, Ga shares corners with 4 Cu.", "Another structure of this formula, a measured one (COD 4110964) in space group P-42c, lies 1 meV per atom below the crystal, which counts as a tie, and its volume is about 2% smaller.", "No moments survive from a start with parallel spins.", "The band gap is direct, at Γ."]}, "run_times": {"relaxation_and_ground_state": ["The learned potential PET-MAD, first guess at the structure, which DFT may not use (24 atoms): 16 s on 4 vCPUs (AMD EPYC).", "r²SCAN single point (24 atoms, 18 k-points, spin-polarised): 45 s on 4 vCPUs (AMD EPYC).", "r²SCAN single point (24 atoms, 90 k-points): 18 s on 16 vCPUs (AMD EPYC).", "r²SCAN relaxation (24 atoms, 18 k-points, 5 steps): 16 s on 16 vCPUs (AMD EPYC).", "r²SCAN single point with band energies (24 atoms, 18 k-points, bands at 36 k-points): 19 s on 16 vCPUs (AMD EPYC).", "r²SCAN single point with band energies (24 atoms, 18 k-points, bands at 4 k-points): 24 s on 4 vCPUs (AMD EPYC).", "Together these used 20 vCPU-minutes."]}}